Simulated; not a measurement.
{"formula": "Cu3SbSe4", "space_group": "I-42m", "property": "the elastic constants, and the bulk, shear and Young's moduli, in a hybrid", "method": {"name": "small strains in a hybrid, starting from the crystal as relaxed in PBE0", "program": "dft", "run_in": "PBE0", "as_run": ["The DFT code strained the relaxed crystal in PBE0. Its stresses aren't corrected for its coarse k-mesh, since r²SCAN may not hold this insulator's state."], "in_general": "The crystal is strained slightly along each independent direction, in the hybrid that relaxed it and its own magnetic order. Each cell's atoms are relaxed on a coarse k-mesh, and r²SCAN's change of stress on a fine one corrects for that, except in a magnetic or correlated insulator, or where a strain nearly closes r²SCAN's gap. The moduli are Hill's means at 0 K. The DFT code relaxes the crystal and each strained cell's atoms, and gives the stresses. Our own scripts combine them and fit the constants."}, "notes": ["The DFT code strained the relaxed crystal in PBE0. Its stresses aren't corrected for its coarse k-mesh, since r²SCAN may not hold this insulator's state."], "values": {"bulk_modulus_in_GPa": 60, "shear_modulus_in_GPa": 26, "Young's_modulus_in_GPa": 68}, "structure": {"cell": {"a": 5.685, "c": 11.335}, "sites": [["Cu", "2a", 0, 0, 0], ["Cu", "4d", 0, 0.5, 0.25], ["Sb", "2b", 0, 0, 0.5], ["Se", "8i", 0.2435, 0.2435, 0.1304]], "relaxed_in": "PBE0", "starting_structure": "a measured one from the Crystallography Open Database"}, "notes_on_the_results": {"notes": ["Elastic constants in GPa (atoms relaxed under strains of about 1%, x along a and y in the plane of a and b): C₁₁ = 80.5, C₁₂ = 49.3, C₁₃ = 49.4, C₃₃ = 82.3, C₄₄ = 36.3, C₆₆ = 36.3.", "A polycrystal, by Hill's mean: bulk modulus 59.9 GPa, shear modulus 26.0 GPa, Young's modulus 68.2 GPa, Poisson's ratio 0.31."]}, "run_times": {"this_calculation": ["PBE0 relaxation in a fixed cell for the elastic constants, 5 runs (8 atoms, 75 k-points): from 62 s (2 steps) to 6.9 min (6 steps) on 16 vCPUs, summing to 26 min."]}}